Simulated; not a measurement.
{"formula": "CaTa2Al4", "space_group": "I4/mmm", "property": "optical response and colour of a metal", "method": {"name": "r²SCAN", "program": "dft", "known_error": "In our tests on 21 metals, its reflectance near 633 nm missed the measured one by 4 percentage points in the median, but by 19 to 28 in copper, TiN and AuAl₂, and in an earlier test by 38 in VN."}, "notes": ["The spectrum is that of independent particles, without local fields or spin–orbit coupling. The free electrons' damping isn't calculated, but taken as 0.1 eV. The transitions between bands are smeared by 0.1 eV, and their lifetimes, which would smooth peaks and dips, are left out.", "A reflectance is a flat surface's at normal incidence, and the colour is that of its mirror reflection in daylight. They and ε are means over polarisations. The film is free-standing and has that mean ε, and the sunlight is AM1.5G. The sphere is far smaller than the wavelength, and a value for a range is a mean over photon energy. The dip is the lowest clear local minimum from 390 to 750 nm, and its place is only rough.", "The lowest plasmon is taken as the first energy at which ε₁ rises through zero with an ε₂ under 2, or under 5 if that zero is sharp. The strongest peak of energy loss can lie far higher. Over 8 eV ε₁ often grazes zero, so the plasmon can be many eV wide, and another zero could have counted. Its energy hasn't been tested against measurement."], "values": {"unscreened_plasma_energy_of_free_electrons_eV": 4.09, "least_unscreened_plasma_energy_over_polarisations_eV": 3.63, "polarisation_of_plasmon_and_onset": "along c", "lowest_plasmon_eV": 16.62, "interband_onset_eV": null, "reflectance_percent": {"450 nm": 45, "550 nm": 51, "633 nm": 50, "650 nm": 50}, "permittivity_at_633_nm": {"ε1": 2.5, "ε2": 16}, "dip_in_reflectance": {"wavelength_nm": 450, "reflectance_percent": 45}, "interband_ε2": {"0.5 eV": 40, "0.75 eV": 39, "1 eV": 38, "1.25 eV": 27, "1.5 eV": 17, "2 eV": 16, "3 eV": 14, "5 eV": 12}, "colour_CIELAB": {"L*": 76, "a*": -2, "b*": 4, "C*": 5}, "sunlight_absorbed_by_an_opaque_piece_percent": 44, "daylight_through_a_10_nm_film_percent": 27, "width_of_hyperbolic_range_eV": 0.0, "absorption_of_a_small_sphere_in_water_um2_per_um3": {"400 to 700 nm": 16, "700 to 1350 nm": 6.3}, "mean_interband_ε2_from_800_to_2500_nm": 33}, "structure": {"cell": {"a": 6.936, "c": 5.44}, "sites": [["Ca", "2a", 0, 0, 0], ["Ta", "4d", 0, 0.5, 0.25], ["Al", "8h", 0.301, 0.301, 0]], "relaxed_in": "r²SCAN", "starting_structure": "a calculated one from the Alexandria database"}, "ground_state": {"method": "r²SCAN", "program": "dft", "energy_above_hull_meV_per_atom": 69, "magnetic_order": "none"}, "notes_on_the_results": {"notes": ["The free electrons' plasma energy is 4.09 eV (3.6 across c and 4.9 along c). The plasmon is given for light polarised along c, where the crystal conducts best. That polarisation's ε₁ first rises through zero at 2.59 eV, but with an ε₂ of 11 that is too damped to count as a plasmon. The lowest zero that is sharp, or has little loss, is the plasmon at 16.62 eV.", "Up to 8 eV, the mean ε₂ of the transitions between bands has a local peak of 12 at 5.0 eV. For light polarised along c, the ε₂ of the transitions between bands is already over 1 at 0.3 eV, the lowest energy that is looked at, so no onset is given. A clear window, in which it stays under 1 just above the plasmon, is looked for only where the plasmon lies under 5 eV.", "At 633 nm, by axis, ε is 6.8 + 16i across c and −6.2 + 17i along c. Depending on the polarisation, it reflects 45% across c and 59% along c, a contrast of 14 points.", "Between 0.5 and 5 eV, a small sphere of it in water absorbs with its most prominent peak at 4.04 eV, where its cross-section for each volume is 42 μm² per μm³ and ε is −0.25 + 8.1i for the polarisation that absorbs most. The sphere's plasmon needs ε₁ near −3.5 and a small ε₂.", "From 1.55 eV to 2.59 eV, ε₁ is negative for one polarisation and positive for another, and that is the widest of several such stretches. But to count as hyperbolic it has to be larger in size than ε₂ in both, and no such range is 0.05 eV wide. Within that stretch it comes nearest at 1.80 eV, where ε is 5.9 + 14i across c and −7.2 + 17i along c."]}, "run_times": {"this_property": ["r²SCAN single point with independent-particle optics (7 atoms, 8×8×8 k-mesh, 79 bands, k·p interpolation between the k-points): 26 s on 4 vCPUs (AMD EPYC)."]}}